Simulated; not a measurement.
{"formula": "Cs2LiPuAt6", "space_group": "Fm-3m", "property": "electric field gradients and quadrupole couplings", "method": {"name": "r²SCAN+rVV10", "program": "dft", "known_error": "In our tests on 74 crystals, none a known magnet or with a U, 83 quadrupole couplings lay typically 10% from the measured ones, but small ones can be far off, and in four salts with nearly degenerate d orbitals Fe's Mössbauer splittings were mostly 1.6 to 3 times too large."}, "notes": ["The gradients are for atoms at rest. Vzz is the tensor's principal value of largest size. A coupling is the size of eQVzz/h, for the isotope's tabulated quadrupole moment Q (Stone, IAEA, INDC(NDS)-0833, 2021).", "Spin–orbit coupling is left out, which can move the gradients at and beside Pu and At. In our tests it moved some heavy elements' by next to nothing, and Bi's in Bi₂Se₃ by over half.", "We haven't compared a gradient at At with measurement, so the known error doesn't cover it.", "The gradients are those of the magnetic state, whose order, uneven filling of the orbitals or slight distortion can give a site a gradient or an asymmetry that the structure's symmetry forbids. Where it makes a site's atoms differ, the largest is given. An NQR line leaves out the hyperfine field of that order, which would split it.", "The remaining notes are on the crystal's structure and ground state.", "Nearly all the compounds of At from which the hull is built are copies of like elements' compounds, so a missing competing phase is likelier than usual.", "Spin–orbit coupling, left out unless a result names it, is strong in At. In our r²SCAN tests it raised four astatides' formation energies by 0.2 eV per At atom, lowered KAtF₄'s by as much, and narrowed the astatides' gaps by up to 0.9 eV.", "A partly filled 5f shell has several states in r²SCAN, and a calculation can end in one that is up to 0.1 eV per atom above the lowest, with another gap and another ranking of the magnetic orders. In our tests, r²SCAN's volumes for metals with moments on plutonium ran from 6% too small to 10% too large.", "The ground state's moments on plutonium are the spins alone, without the orbital moments that spin–orbit coupling brings. The real moments on plutonium, and their order, may be quite different, and in many such metals they vanish.", "DFT can miss strong correlation in the 5f bands of plutonium, so the real states at the Fermi level may be quite different.", "The ground state's two gaps alone don't show whether spin–orbit coupling has inverted the bands.", "r²SCAN+rVV10 can give a metal moments that are too large, or that the real one lacks, and can choose the wrong order."], "caution": "Some of these results are doubtful; see the notes after them.", "values": {"sites": {"Cs": {"Vzz_1e21_V_per_m2": -0.32, "asymmetry": 0.0, "isotope": "133Cs", "quadrupole_coupling_size_MHz": 0.026, "highest_NQR_line_MHz": 0.006}, "Li": {"Vzz_1e21_V_per_m2": 0.0}, "Pu": {"Vzz_1e21_V_per_m2": null}, "At": {"Vzz_1e21_V_per_m2": 28.2, "asymmetry": 0.04, "Vzz_axis": "along its bonds to Li and Pu"}}}, "structure": {"cell": {"a": 12.3}, "sites": [["Cs", "8c", 0.25, 0.25, 0.25], ["Li", "4a", 0, 0, 0], ["Pu", "4b", 0.5, 0.5, 0.5], ["At", "24e", 0.2439, 0, 0]], "relaxed_in": "r²SCAN+rVV10", "starting_structure": "a guess, made by putting other elements into another crystal's structure, with its cell estimated from like compounds, by learned potentials and a fit to DFT's volumes"}, "ground_state": {"method": "r²SCAN+rVV10", "program": "dft", "energy_above_hull_meV_per_atom": 37, "magnetic_order": "ferromagnetic", "kind_of_order_is_decided_in_this_method": false}, "notes_on_the_results": {"notes": ["In 10²¹ V/m², Vzz comes out as −3.42 (asymmetry 0.00) at Pu. That isn't given as a value, since the f shell may be partly filled, and this calculation can't be relied on for which of its orbitals are filled.", "Among the atoms of At, Vzz lies along 3 different directions.", "By Löwdin's projections, At's p orbital along the axis of Vzz holds 1.72 electrons, and the two across it 1.80 each on average. These counts move charge from anions to cations, so they compare only between sites with like neighbours, and to about 0.03 electron. In our tests an imbalance of under 0.2 electron followed the gradient poorly.", "At Cs, a coarser mesh of k-points may change the gradient by up to a quarter, or by 0.04 × 10²¹ V/m² where it is small.", "The remaining notes are on the crystal's structure and ground state.", "The magnetic order is undecided, since an order that lay near or below parallel spins in rougher runs has no final run on this structure.", "A distortion to a lower symmetry strains the crystal by up to 1.2% and shifts atoms by up to 0.02 Å, which is averaged out in the structure that is given."]}, "run_times": {"this_property": ["r²SCAN+rVV10 single point with electric field gradients, 2 runs (20 atoms, spin-polarised): 4.7 min (108 k-points) and 8.9 min (242 k-points) on 16 vCPUs (Intel Xeon).", "r²SCAN+rVV10 single point (20 atoms, 108 k-points, spin-polarised): 5.2 min on 16 vCPUs (Intel Xeon).", "Together these used 5.0 vCPU-hours."]}}